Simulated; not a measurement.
{"series": "Competing phases: rutile TiO₂ with n times 1 Be for Ti and 2 Ta for Ti, in the lowest arrangement found, stress-free", "what_changes": "the share", "about": "These values are gathered from the members' own records, and the series may have further members that aren't given here. A pair of members is compared in the methods that have both. The methods disagree on it if two put it in opposite orders, each by more than any stated margin, and it's otherwise too close to tell if one is within that margin. Signs are counted likewise. A percentage is null where the mean size is within the margin. Agreement between methods doesn't show that they're right.", "quantities": [{"quantity": "the anatase phase's energy over the rutile one's, in meV per formula unit", "methods_and_checks": [{"for": ["n = 0"], "about": "DFT in VASP at 0 K, in small ordered cells, from structures that the learned potential PET-MAD proposed. Each functional has its own relaxations, but for HSE06, which is on the r²SCAN+rVV10 structures. Of the checks against measurements that bear on such cells, r²SCAN+rVV10 passed none and missed 1, as the members' records say. Every method here puts undoped anatase, brookite and α-PbO₂-type TiO₂ below rutile, though all three are measured to lie above it."}, {"for": ["n = 1 in 16 formula units, Ti₁₃BeTa₂O₃₂", "n = 1 in 8 formula units, Ti₅BeTa₂O₁₆"], "about": "DFT in VASP at 0 K, in small ordered cells, from structures that the learned potential PET-MAD proposed. Each functional has its own relaxations, but for HSE06, which is on the r²SCAN+rVV10 structures. Of the checks against measurements that bear on such cells, r²SCAN+rVV10 passed none and missed 1, as the members' records say. A doped cell is one arrangement in one shape of cell, either of which can decide the sign of a change. Every method here puts undoped anatase, brookite and α-PbO₂-type TiO₂ below rutile, though all three are measured to lie above it."}], "members": [{"member": "n = 0", "r²SCAN+rVV10": -4.3, "PBEsol": -62.8, "LDA": -34.6, "HSE06": -91.3}, {"member": "n = 1 in 16 formula units, Ti₁₃BeTa₂O₃₂", "note": "The rutile cell is partly rebuilt, since its framework has 1 bond that the ideal phase lacks. ", "r²SCAN+rVV10": 36.6, "PBEsol": -13.8, "LDA": 11.7, "HSE06": -43.3}, {"member": "n = 1 in 8 formula units, Ti₅BeTa₂O₁₆", "note": "As the cell repeats, its added Ta and Be atoms form an endless network of sites under 4.7 Å apart. The rutile cell is partly rebuilt, since its framework has 1 bond that the ideal phase lacks.", "r²SCAN+rVV10": 70.4, "PBEsol": 23.6, "LDA": 47.7, "HSE06": -4.2}], "agreement": {"margin": 1.5, "all methods": {"on_each_member's_sign": {"agree": 1, "disagree": 2}, "on_each_pair's_order": {"agree": 3, "disagree": 0}}, "PBEsol against r²SCAN+rVV10": {"on_each_member's_sign": {"agree": 2, "disagree": 1}, "on_each_pair's_order": {"agree": 3, "disagree": 0}, "mean_difference": -51.9, "mean_absolute_difference_as_percent_of_the_mean_size": 139.9, "mean_absolute_difference_in_changes_between_members_as_percent_of_their_mean_size": 15.7}, "LDA against r²SCAN+rVV10": {"on_each_member's_sign": {"agree": 3, "disagree": 0}, "on_each_pair's_order": {"agree": 3, "disagree": 0}, "mean_difference": -26.0, "mean_absolute_difference_as_percent_of_the_mean_size": 70.0, "mean_absolute_difference_in_changes_between_members_as_percent_of_their_mean_size": 10.2}, "HSE06 against r²SCAN+rVV10": {"on_each_member's_sign": {"agree": 1, "disagree": 2}, "on_each_pair's_order": {"agree": 3, "disagree": 0}, "mean_difference": -80.5, "mean_absolute_difference_as_percent_of_the_mean_size": 217.0, "mean_absolute_difference_in_changes_between_members_as_percent_of_their_mean_size": 16.6}}}, {"quantity": "the α-PbO₂-type phase's energy over the rutile one's, in meV per formula unit", "methods_and_checks": [{"for": ["n = 0"], "about": "DFT in VASP at 0 K, in small ordered cells, from structures that the learned potential PET-MAD proposed. Each functional has its own relaxations, but for HSE06, which is on the r²SCAN+rVV10 structures. Of the checks against measurements that bear on such cells, r²SCAN+rVV10 passed none and missed 1, as the members' records say. Every method here puts undoped anatase, brookite and α-PbO₂-type TiO₂ below rutile, though all three are measured to lie above it."}, {"for": ["n = 1 in 16 formula units, Ti₁₃BeTa₂O₃₂", "n = 1 in 8 formula units, Ti₅BeTa₂O₁₆"], "about": "DFT in VASP at 0 K, in small ordered cells, from structures that the learned potential PET-MAD proposed. Each functional has its own relaxations, but for HSE06, which is on the r²SCAN+rVV10 structures. Of the checks against measurements that bear on such cells, r²SCAN+rVV10 passed none and missed 1, as the members' records say. A doped cell is one arrangement in one shape of cell, either of which can decide the sign of a change. Every method here puts undoped anatase, brookite and α-PbO₂-type TiO₂ below rutile, though all three are measured to lie above it."}], "members": [{"member": "n = 0", "r²SCAN+rVV10": -26.6, "PBEsol": -22.4, "LDA": -28.5, "HSE06": -6.2}, {"member": "n = 1 in 16 formula units, Ti₁₃BeTa₂O₃₂", "note": "The rutile cell is partly rebuilt, since its framework has 1 bond that the ideal phase lacks. The α-PbO₂-type cell is partly rebuilt, since its framework has 1 bond that the ideal phase lacks.", "r²SCAN+rVV10": -9.7, "PBEsol": -3.3, "LDA": -12.9, "HSE06": 12.8}, {"member": "n = 1 in 8 formula units, Ti₅BeTa₂O₁₆", "note": "As the cell repeats, its added Ta and Be atoms form an endless network of sites under 4.7 Å apart. The rutile cell is partly rebuilt, since its framework has 1 bond that the ideal phase lacks. The α-PbO₂-type cell is partly rebuilt, since its framework has 1 bond that the ideal phase lacks.", "r²SCAN+rVV10": 1.3, "PBEsol": 7.6, "LDA": -2.5, "HSE06": 25.9}], "agreement": {"margin": 1.5, "all methods": {"on_each_member's_sign": {"agree": 1, "disagree": 2}, "on_each_pair's_order": {"agree": 3, "disagree": 0}}, "PBEsol against r²SCAN+rVV10": {"on_each_member's_sign": {"agree": 2, "disagree": 0, "too_close_to_tell": 1}, "on_each_pair's_order": {"agree": 3, "disagree": 0}, "mean_difference": 5.63, "mean_absolute_difference_as_percent_of_the_mean_size": 44.9, "mean_absolute_difference_in_changes_between_members_as_percent_of_their_mean_size": 7.9}, "LDA against r²SCAN+rVV10": {"on_each_member's_sign": {"agree": 2, "disagree": 0, "too_close_to_tell": 1}, "on_each_pair's_order": {"agree": 3, "disagree": 0}, "mean_difference": -2.97, "mean_absolute_difference_as_percent_of_the_mean_size": 23.7, "mean_absolute_difference_in_changes_between_members_as_percent_of_their_mean_size": 6.8}, "HSE06 against r²SCAN+rVV10": {"on_each_member's_sign": {"agree": 1, "disagree": 1, "too_close_to_tell": 1}, "on_each_pair's_order": {"agree": 3, "disagree": 0}, "mean_difference": 22.5, "mean_absolute_difference_as_percent_of_the_mean_size": 179.5, "mean_absolute_difference_in_changes_between_members_as_percent_of_their_mean_size": 15.1}}}]}